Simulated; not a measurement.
{"formula": "SrZnSn(PO4)2", "space_group": "P-1", "property": "point defect", "of": {"defect": "O vacancy", "site": ["O", "2i", 0.1704, 0.4918, 0.3937]}, "method": {"name": "DD-RSH-CAM supercell at one k-point, with the atoms held where r²SCAN left them after a search in PBEsol, and corrected for its size", "program": "VASP 6.6.1, with our DFT code for the band gap and the permittivities, and pydefect 0.10.1 for the correction", "known_error": "Seven anion vacancies' levels were 0.2 eV from measured ones on average."}, "notes": ["VASP then ran DD-RSH-CAM on three of the defect's structures and on the perfect cell, with the atoms held. Those are the states that were stable in r²SCAN or might become so, and the hybrid hasn't tested any other charge. The valence-band top is the perfect cell's highest level, moved by r²SCAN's step from its k-point to the true top, and the gap of 5.9 eV is DD-RSH-CAM's by our DFT code. These values leave out spin–orbit coupling, which hardly changes the ground state's gap. DD-RSH-CAM's share of exact exchange falls from 100% at short range to 32% at long range, which is the inverse of the crystal's electronic permittivity, and is half way between at 0.4 Å.", "Only the nearest neighbours are listed, so longer bonds may be left out.", "In our tests on nine oxides of Zn, Cd or main-group metals, DD-RSH-CAM's gap was always wider than the measured one, by 0.7 eV on average. So this gap may be too wide, and levels may lie nearer one edge or both than is given.", "The remaining notes are on the crystal's structure and ground state.", "The gap in r²SCAN is typically 20 to 30% too narrow, by our tests."], "caution": "Some of these results are doubtful; see the notes after them.", "values": {"host_band_gap_eV": 5.91, "stable_charges": [2, 0], "further_charges_may_be_stable": true, "transition_levels": [{"charges": "+2/0", "above_valence_band_eV": 3.04, "below_conduction_band_eV": 2.88}]}, "structure": {"cell": {"a": 5.343, "b": 8.291, "c": 9.474, "alpha": 109.89, "beta": 106.34, "gamma": 93.36}, "sites": [["Sr", "2i", 0.1144, 0.2622, 0.5089], ["Zn", "2i", 0.399, 0.6959, 0.8895], ["Sn", "2i", 0.0083, 0.8383, 0.1144], ["P", "2i", 0.1807, 0.5184, 0.245], ["P", "2i", 0.4513, 0.9776, 0.7365], ["O", "2i", 0.0516, 0.6052, 0.9014], ["O", "2i", 0.1328, 0.7083, 0.2697], ["O", "2i", 0.1704, 0.4918, 0.3937], ["O", "2i", 0.2441, 0.0419, 0.6331], ["O", "2i", 0.3048, 0.8215, 0.7501], ["O", "2i", 0.3061, 0.0676, 0.3169], ["O", "2i", 0.4473, 0.4982, 0.2125], ["O", "2i", 0.4055, 0.8735, 0.0958]], "relaxed_in": "r²SCAN", "starting_structure": "a calculated one from the Alexandria database"}, "ground_state": {"method": "r²SCAN", "program": "our DFT code", "energy_above_hull_meV_per_atom": 38, "magnetic_order": "none"}, "notes_on_the_results": {"notes": ["Charges from +2 to 0 were calculated, in a supercell of 52 atoms whose images lie 9.5 Å apart. There, at one mean-value k-point, away from Γ, VASP relaxed eight defect structures with PBEsol, and then, with r²SCAN, the best at each charge that the defect held. A relaxation stops, often at its first step in the second functional, once it is predicted to gain under 4 meV more in the first or 8 meV in the second, and that gain is counted. One that runs out of steps may have up to 50 meV left. The size correction (after Kumagai and Oba) uses a static permittivity of 6.6 to 11.1 by axis. Of three sites it is on the one that is lowest at a charge of +2, by 1.39 and 1.76 eV in PBEsol. Its other charges were started only there, and on another site its levels may differ. Of the eight sites that O has, only three were calculated.", "As the Fermi level rises through the gap, the defect's charge goes from +2 to 0. (+2/0) lies 3.04 eV above the valence-band top and 2.88 eV below the conduction-band bottom. It takes more than one electron at once (negative U), and there the charge +1 lies 0.73 eV higher. No negative state was found to be stable in the gap.", "Counting from the valence-band top, the study from r²SCAN's energies, in HSE06's gap of 4.5 eV, has (+2/0) at 1.87 eV. That puts (+2/0) 2.66 eV below HSE06's conduction-band bottom.", "At a charge of +2, one P atom nearby moves 1.2 Å away from the site, and then has 4 O at 1.51 to 1.65 Å. At a charge of 0, its nearest P (at first 1.51 Å away) moves about 0.2 Å inwards.", "At a charge of +2, DD-RSH-CAM leaves a force of 1.1 eV/Å, net of any in the perfect cell, on an atom, so that state might gain up to some tenths of an eV by relaxing.", "At a charge of 0 at least one starting structure didn't settle, or rearranged the whole cell, and is left out. No run was made at a negative charge, since the search stops where PBEsol shows no level of the defect's own for more electrons, so such a state isn't ruled out."]}, "run_times": {"this_property": ["Our DFT code, r²SCAN DFPT permittivity and Born charges with their ground state (26 atoms, 36 k-points, further k-points of its own for the field's response): 55 s on 16 vCPUs (Intel Xeon).", "Our DFT code, RPA@r²SCAN dielectric matrix at one q-point with its ground state (26 atoms, 2 k-points, 1,556 empty bands, 150 eV screening cutoff): 90 s on 16 vCPUs (Intel Xeon).", "Our DFT code, DD-RSH-CAM single point (26 atoms, 16 k-points): 3.4 min on 16 vCPUs (Intel Xeon).", "Our DFT code, DD-RSH-CAM's screened stand-in single point with band energies (26 atoms, 16 k-points, bands at 2 k-points): 3.2 min on 16 vCPUs (Intel Xeon).", "Our DFT code, r²SCAN single point (26 atoms, 36 k-points): 8 s on 16 vCPUs (Intel Xeon).", "Our DFT code, HSE06 single point with band energies (26 atoms, 16 k-points, bands at 2 k-points): 76 s on 16 vCPUs (AMD EPYC).", "Our DFT code, r²SCAN single point with band energies (26 atoms, 54 k-points, bands at 4 k-points): 6 s on 16 vCPUs (AMD EPYC).", "Our DFT code, r²SCAN DFPT Γ-point phonons, permittivity and Born charges with their ground state (26 atoms, 36 k-points, further k-points of its own for the field's response): 1.9 min on 16 vCPUs (Intel Xeon).", "pydefect, finite-size charge corrections, 10 runs: 2 to 4 s each on 4 vCPUs, summing to 25 s.", "Its runs, timed or not, include those on the perfect crystal, and the semilocal search for the defect's structures."]}}